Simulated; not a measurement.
{"formula": "K2TlNbO4", "space_group": "Fmm2", "property": "spin–orbit splittings at the band edges", "method": {"name": "r²SCAN with spin–orbit coupling", "program": "dft", "known_error": "In our tests on 11 semiconductors with no atom heavier than tellurium, r²SCAN's split-off energies were typically 5% under the measured ones (in Carrier and Wei, arXiv:cond-mat/0403409), while its gaps are usually too narrow, and its spin splittings have had only one test against measurement (Sakano et al., arXiv:1205.3005)."}, "notes": ["The bands, and so the gap, were made self-consistent with spin–orbit coupling, with no atom moved.", "Coordinates of k are in the reciprocal axes of the conventional cell.", "The remaining notes are on the crystal's structure and ground state.", "In a wide-gap oxide of Ti, V, Nb, Ta, Mo or W, the gap in r²SCAN is typically 0 to 15% below the measured edge of absorption, by our tests.", "With spin–orbit coupling a gap in r²SCAN is usually too narrow, so it needn't be nearer the real one than the gap without."], "structure": {"cell": {"a": 7.421, "b": 8.495, "c": 10.918}, "sites": [["K", "8b", 0.25, 0.25, 0], ["Tl", "4a", 0, 0, 0.2266], ["Nb", "4a", 0, 0, 0.7578], ["O", "8c", 0, 0.1772, 0.6604], ["O", "8d", 0.2064, 0, 0.8566]], "relaxed_in": "r²SCAN", "starting_structure": "a calculated one from the Alexandria database"}, "values": {"r²SCAN_gap_without_the_coupling_eV": 3.23, "r²SCAN_gap_with_the_coupling_eV": 2.99, "valence_top_at": "zone-boundary point k = (1, 0, 0)", "conduction_bottom_at": "near k = (0.25, 0, 0.93)", "valence_spin_splitting_meV": 0, "valence_spin_splitting_coefficient_α_eV_Å": "under 0.05", "conduction_spin_splitting_meV": 270}, "ground_state": {"method": "r²SCAN", "program": "dft", "energy_above_hull_meV_per_atom": 71, "magnetic_order": "none"}, "notes_on_the_results": {"notes": ["Without the coupling, neither edge is a threefold level that lies clear of the other bands, so no split-off energy is given.", "Spins at the valence edge: the band's two branches lie within 1 meV of each other. Near the zone-boundary point k = (1, 0, 0) they have no splitting that is linear in k, or one with a coefficient under 0.05 eV Å. The fit gives about 0.026, which is too small to be resolved here.", "Spins at the conduction edge: the band's two branches lie 274 meV apart, with their spins along [0 1 0]. The edge is a valley away from the k-points at which time reversal makes them meet, so it has no linear coefficient. Of such points the band comes nearest to the edge at the zone-boundary point k = (0, 0, 1), 100 meV higher, near which its branches part by 2αk, with α of 0.72 eV Å along [1 0 0], 0.12 along [0 1 0], and next to nothing at right angles to both."]}, "run_times": {"this_property": ["r²SCAN+SOC single point with band energies (8 atoms, 4×4×4 k-mesh, with a search for the band edges over many further k-points): 20 s on 16 vCPUs (Intel Xeon)."]}}